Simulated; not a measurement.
{"formula": "KBa2PaSe5", "space_group": "Immm", "property": "effective masses", "method": {"name": "r²SCAN+rVV10 without spin–orbit coupling or phonons, as the bare bands' conductivity masses, averaged over each edge's carriers at 300 K", "program": "The DFT code and BoltzTraP2 26.3.1"}, "notes": ["A carrier's mass is the harmonic mean over directions.", "The distance to the next band is the least at one k-point, among the states within 0.1 eV of the edge.", "In reality an actinide's 5f bands are much changed by spin–orbit coupling and by correlation, which are left out, so the figures for any edge that is made of them are only a rough guide.", "Coordinates of k are in the reciprocal axes of the conventional cell.", "The remaining notes are on the crystal's structure and ground state.", "Few compounds of Pa have been made, so a missing competing phase is likelier than usual.", "The gap in r²SCAN+rVV10 is typically 20 to 30% too narrow, by our tests.", "With spin–orbit coupling a gap in r²SCAN+rVV10 is usually too narrow, so it needn't be nearer the real one than the gap without."], "caution": "Some of these results are doubtful; see the notes after them.", "structure": {"cell": {"a": 5.372, "b": 7.806, "c": 15.469}, "sites": [["K", "2a", 0, 0, 0], ["Ba", "4j", 0.5, 0, 0.2901], ["Pa", "2c", 0.5, 0.5, 0], ["Se", "2d", 0.5, 0, 0.5], ["Se", "8l", 0, 0.2392, 0.3687]], "relaxed_in": "r²SCAN+rVV10", "starting_structure": "a calculated one from the Alexandria database"}, "values": {"electron_mass_mₑ": 5.1, "electron_masses_by_direction_mₑ": {"along a": 2.1, "along c": 14, "along b": 22}, "electron_density_of_states_mass_mₑ": 9.0, "effective_density_of_conduction_states_at_300_K_per_cm3": 6.7e+20, "conduction_bottom_at": "near k = (0.4, 0, 0)", "distance_to_the_next_conduction_band_eV": 0.0, "hole_mass_mₑ": 1.1, "hole_masses_by_direction_mₑ": {"along b": 0.41, "along c": 6.4, "along a": 7.0}, "hole_density_of_states_mass_mₑ": 2.6, "effective_density_of_valence_states_at_300_K_per_cm3": 1.1e+20, "valence_top_at": "zone-boundary point k = (0, 0, 1)", "distance_to_the_next_valence_band_eV": 0.41}, "ground_state": {"method": "r²SCAN+rVV10", "program": "dft", "energy_above_hull_meV_per_atom": 66, "magnetic_order": "none"}, "notes_on_the_results": {"on_the_method": {"known_error": "We have no test on bands as narrow as its electrons', whose masses depend strongly on the functional, and whose real carriers often hop as small polarons."}}, "run_times": {"this_property": ["r²SCAN+rVV10 single point with band energies, 2 runs (9 atoms, 36 k-points): 17 s (bands at 34 k-points) and 17 s (bands at 1 k-point) on 4 vCPUs (Intel Xeon).", "r²SCAN+rVV10 single point with band energies, 5 runs (9 atoms, 36 k-points): from 9 s (bands at 257 k-points) to 31 s (bands at 320 k-points) on 16 vCPUs, summing to 95 s.", "BoltzTraP2, band interpolation and Boltzmann transport (9 atoms, 7 bands, 708 irreducible k-points): 13 s on 4 vCPUs (AMD EPYC).", "Together these used 28 vCPU-minutes."]}}